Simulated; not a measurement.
{"material": "amorphous Sm₀.₆Lu₀.₄O₁.₀₉N₀.₂₇ on 4H-SiC", "family": "amorphous insulators on GaN and silicon carbide", "design": {"channel": "4H-SiC", "host": "Sm", "guest": "Lu", "share": 0.4, "nitrogen": 0.2}, "what": "one periodic stack of amorphous Sm₀.₆Lu₀.₄O₁.₀₉N₀.₂₇ and 4H-SiC(0001), with two interfaces", "formula": "Lu16Sm24C120H24N14O51Si120", "method": "Quenched from the melt with the learned potential PET-MAD, and partly relaxed in r²SCAN (our DFT code) with the channel's inner planes held. The barriers use this stack's line-up, HSE06 edges for the channel, and dielectric-dependent PBE0 edges for the vibrating glass. The channel is two mirrored halves, whose backs are capped with hydrogen and face each other across a gap.", "check_against_measurements": {"summary": "Barriers for holes were compared with 18 photoemission values from three groups, mostly of simple oxides on GaN. A change of insulator within one group's values was 0.63 eV off, against 1.03 eV for predicting no change, but among the metal oxides alone it was hardly better than predicting no change. Barriers for electrons failed the same check (1.6 eV off, no better than no change), and oxynitrides, the interface's own dipole and the other properties are unchecked.", "properties": {"barrier for holes": {"bar": "missed, with an error in a change of 0.63 eV, where 0.5 was allowed and predicting no change gives 1.03", "least_change_taken_as_resolved": "0.65 eV"}}, "failed": {"barrier for electrons": "an error in a change of 1.63 eV, against a bar of 0.50 and 1.60 for predicting no change"}}, "known_limit": "Against 12 measured cases on GaN and SiC, ten of this method's conduction edges were within about 0.8 eV, as often high as low. MgO's was about 3 eV too low, and that of an oxide of Al and Ti 1.5 eV too high. So a change in the barrier for electrons between insulators was no better than predicting none. Where our DFT code holds a lanthanide's 4f shell in the core, it uses pslibrary's PAW files with an added f projector. That projector was set by agreement with VASP, so a repeat in VASP isn't wholly independent.", "caveats": ["The learned potential treated Sm as Y. DFT has Sm with its 4f shell in the core, so the edges leave out any 4f levels.", "By our own rule, a cell is partly crystallised if its cations' strongest Bragg peak is over half a perfect crystal's. Glassy ones have 0.15 to 0.4 of it, and some lie between.", "The hybrid's gaps of these glasses can miss those of real films by about 2 eV either way. Silica's is 9.9 eV against a measured 8.9 (Afanas'ev and Stesmans, 2000), and MgO's barriers on GaN are 2.3 eV for holes and 0.1 for electrons, against a measured 1.2 and 2.8 (Supardan and colleagues, 2019)."], "quench_ps": 13.8, "partly_crystallised": false, "strongest_bragg_peak_of_the_cations": 0.34, "barriers_ev": {"electrons": -0.303, "holes": 0.827}, "r2scan_gap_at_one_k_point_ev": 1.369, "largest_force_left_ev_angstrom": 0.326, "structure_from_learned_potential": {"lattice_angstrom": [[9.228, 5.328, 0.0], [-9.228, 5.328, 0.0], [0.0, 0.0, 47.118]], "sites_fractional": [["Si", 0.0048, 0.5083, 0.5826], ["Si", 0.166, 0.8379, 0.5813], ["Si", 0.0073, 0.0038, 0.5826], ["Si", 0.1568, 0.3311, 0.5847], ["Si", 0.3319, 0.6642, 0.5815], ["Si", 0.3396, 0.1905, 0.5802], ["Si", 0.4995, 0.5123, 0.5828], ["Si", 0.6736, 0.8372, 0.5729], ["Si", 0.4945, 0.0059, 0.5841], ["Si", 0.6769, 0.3417, 0.5846], ["Si", 0.8346, 0.6714, 0.5813], ["Si", 0.8207, 0.1534, 0.5852], ["C", 0.1718, 0.6734, 0.568], ["C", 0.3319, 0.0093, 0.5693], ["C", 0.1648, 0.1713, 0.568], ["C", 0.3274, 0.4981, 0.5685], ["C", 0.502, 0.8365, 0.5699], ["C", 0.5117, 0.3483, 0.5685], ["C", 0.6691, 0.6688, 0.5665], ["C", 0.8411, 0.0041, 0.5674], ["C", 0.6636, 0.1673, 0.5698], ["C", 0.8381, 0.5067, 0.5687], ["C", 0.0005, 0.8362, 0.5681], ["C", 0.9907, 0.3312, 0.5705], ["Si", 0.1671, 0.6671, 0.5282], ["Si", 0.3335, 0.0024, 0.5288], ["Si", 0.166, 0.1676, 0.5284], ["Si", 0.3312, 0.4984, 0.5287], ["Si", 0.4996, 0.8339, 0.5279], ["Si", 0.5027, 0.3362, 0.5287], ["Si", 0.667, 0.6656, 0.527], ["Si", 0.8362, 0.0021, 0.5274], ["Si", 0.6663, 0.1677, 0.5294], ["Si", 0.8339, 0.5004, 0.5287], ["Si", 0.0003, 0.8339, 0.5282], ["Si", 0.9976, 0.3326, 0.5297], ["C", 0.1667, 0.5, 0.5149], ["C", 0.3333, 0.8333, 0.5149], ["C", 0.1667, 1.0, 0.5149], ["C", 0.3333, 0.3333, 0.5149], ["C", 0.5, 0.6667, 0.5149], ["C", 0.5, 0.1667, 0.5149], ["C", 0.6667, 0.5, 0.5149], ["C", 0.8333, 0.8333, 0.5149], ["C", 0.6667, 1.0, 0.5149], ["C", 0.8333, 0.3333, 0.5149], ["C", 0.0, 0.6667, 0.5149], ["C", 0.0, 0.1667, 0.5149], ["Si", 0.1667, 0.5, 0.4747], ["Si", 0.3333, 0.8333, 0.4747], ["Si", 0.1667, 1.0, 0.4747], ["Si", 0.3333, 0.3333, 0.4747], ["Si", 0.5, 0.6667, 0.4747], ["Si", 0.5, 0.1667, 0.4747], ["Si", 0.6667, 0.5, 0.4747], ["Si", 0.8333, 0.8333, 0.4747], ["Si", 0.6667, 1.0, 0.4747], ["Si", 0.8333, 0.3333, 0.4747], ["Si", 0.0, 0.6667, 0.4747], ["Si", 0.0, 0.1667, 0.4747], ["C", 0.1667, 0.6667, 0.4614], ["C", 0.3333, 0.0, 0.4614], ["C", 0.1667, 0.1667, 0.4614], ["C", 0.3333, 0.5, 0.4614], ["C", 0.5, 0.8333, 0.4614], ["C", 0.5, 0.3333, 0.4614], ["C", 0.6667, 0.6667, 0.4614], ["C", 0.8333, 0.0, 0.4614], ["C", 0.6667, 0.1667, 0.4614], ["C", 0.8333, 0.5, 0.4614], ["C", 0.0, 0.8333, 0.4614], ["C", 0.0, 0.3333, 0.4614], ["Si", 0.1667, 0.6667, 0.4213], ["Si", 0.3333, 0.0, 0.4213], ["Si", 0.1667, 0.1667, 0.4213], ["Si", 0.3333, 0.5, 0.4213], ["Si", 0.5, 0.8333, 0.4213], ["Si", 0.5, 0.3333, 0.4213], ["Si", 0.6667, 0.6667, 0.4213], ["Si", 0.8333, 0.0, 0.4213], ["Si", 0.6667, 0.1667, 0.4213], ["Si", 0.8333, 0.5, 0.4213], ["Si", 0.0, 0.8333, 0.4213], ["Si", 0.0, 0.3333, 0.4213], ["C", 1.0, 0.5, 0.4081], ["C", 0.1667, 0.8333, 0.4081], ["C", 0.0, 0.0, 0.4081], ["C", 0.1667, 0.3333, 0.4081], ["C", 0.3333, 0.6667, 0.4081], ["C", 0.3333, 0.1667, 0.4081], ["C", 0.5, 0.5, 0.4081], ["C", 0.6667, 0.8333, 0.4081], ["C", 0.5, 1.0, 0.4081], ["C", 0.6667, 0.3333, 0.4081], ["C", 0.8333, 0.6667, 0.4081], ["C", 0.8333, 0.1667, 0.4081], ["Si", 1.0, 0.5, 0.3679], ["Si", 0.1667, 0.8333, 0.3679], ["Si", 0.0, 0.0, 0.3679], ["Si", 0.1667, 0.3333, 0.3679], ["Si", 0.3333, 0.6667, 0.3679], ["Si", 0.3333, 0.1667, 0.3679], ["Si", 0.5, 0.5, 0.3679], ["Si", 0.6667, 0.8333, 0.3679], ["Si", 0.5, 1.0, 0.3679], ["Si", 0.6667, 0.3333, 0.3679], ["Si", 0.8333, 0.6667, 0.3679], ["Si", 0.8333, 0.1667, 0.3679], ["C", 0.1667, 0.6667, 0.3545], ["C", 0.3333, 0.0, 0.3545], ["C", 0.1667, 0.1667, 0.3545], ["C", 0.3333, 0.5, 0.3545], ["C", 0.5, 0.8333, 0.3545], ["C", 0.5, 0.3333, 0.3545], ["C", 0.6667, 0.6667, 0.3545], ["C", 0.8333, 0.0, 0.3545], ["C", 0.6667, 0.1667, 0.3545], ["C", 0.8333, 0.5, 0.3545], ["C", 0.0, 0.8333, 0.3545], ["C", 0.0, 0.3333, 0.3545], ["H", 0.1667, 0.6667, 0.3318], ["H", 0.3333, 0.0, 0.3318], ["H", 0.1667, 0.1667, 0.3318], ["H", 0.3333, 0.5, 0.3318], ["H", 0.5, 0.8333, 0.3318], ["H", 0.5, 0.3333, 0.3318], ["H", 0.6667, 0.6667, 0.3318], ["H", 0.8333, 0.0, 0.3318], ["H", 0.6667, 0.1667, 0.3318], ["H", 0.8333, 0.5, 0.3318], ["H", 0.0, 0.8333, 0.3318], ["H", 0.0, 0.3333, 0.3318], ["Si", 0.0013, 0.5021, 0.0004], ["Si", 0.1571, 0.8269, 0.0], ["Si", 0.9971, 0.9974, 0.9998], ["Si", 0.1702, 0.3305, 0.9988], ["Si", 0.3319, 0.6679, 0.9982], ["Si", 0.3325, 0.1641, 0.0001], ["Si", 0.5005, 0.5017, 0.9994], ["Si", 0.6655, 0.836, 0.9999], ["Si", 0.5022, 0.0016, 0.0004], ["Si", 0.6741, 0.3347, 0.0003], ["Si", 0.8303, 0.6689, 0.9997], ["Si", 0.8366, 0.1702, 0.9995], ["C", 0.1668, 0.6664, 0.0136], ["C", 0.3308, 0.9965, 0.0125], ["C", 0.1667, 0.1646, 0.0133], ["C", 0.3337, 0.5008, 0.0121], ["C", 0.4988, 0.8333, 0.0132], ["C", 0.5019, 0.3335, 0.0123], ["C", 0.6646, 0.6683, 0.0131], ["C", 0.8326, 0.0017, 0.013], ["C", 0.6689, 0.167, 0.0136], ["C", 0.8352, 0.5036, 0.0134], ["C", 0.9961, 0.8321, 0.0139], ["C", 0.0036, 0.3349, 0.0126], ["Si", 0.1669, 0.6666, 0.0534], ["Si", 0.3326, 0.9991, 0.0531], ["Si", 0.1666, 0.1663, 0.0533], ["Si", 0.3332, 0.5003, 0.0528], ["Si", 0.4996, 0.8331, 0.0533], ["Si", 0.5003, 0.3335, 0.053], ["Si", 0.6662, 0.667, 0.0533], ["Si", 0.8331, 0.0004, 0.0532], ["Si", 0.6672, 0.1666, 0.0535], ["Si", 0.8338, 0.501, 0.0534], ["Si", 0.9993, 0.833, 0.0536], ["Si", 0.0009, 0.3335, 0.0531], ["C", 0.1667, 0.5, 0.0667], ["C", 0.3333, 0.8333, 0.0667], ["C", 0.1667, 1.0, 0.0667], ["C", 0.3333, 0.3333, 0.0667], ["C", 0.5, 0.6667, 0.0667], ["C", 0.5, 0.1667, 0.0667], ["C", 0.6667, 0.5, 0.0667], ["C", 0.8333, 0.8333, 0.0667], ["C", 0.6667, 1.0, 0.0667], ["C", 0.8333, 0.3333, 0.0667], ["C", 0.0, 0.6667, 0.0667], ["C", 0.0, 0.1667, 0.0667], ["Si", 0.1667, 0.5, 0.1069], ["Si", 0.3333, 0.8333, 0.1069], ["Si", 0.1667, 1.0, 0.1069], ["Si", 0.3333, 0.3333, 0.1069], ["Si", 0.5, 0.6667, 0.1069], ["Si", 0.5, 0.1667, 0.1069], ["Si", 0.6667, 0.5, 0.1069], ["Si", 0.8333, 0.8333, 0.1069], ["Si", 0.6667, 1.0, 0.1069], ["Si", 0.8333, 0.3333, 0.1069], ["Si", 0.0, 0.6667, 0.1069], ["Si", 0.0, 0.1667, 0.1069], ["C", 0.1667, 0.6667, 0.1203], ["C", 0.3333, 0.0, 0.1203], ["C", 0.1667, 0.1667, 0.1203], ["C", 0.3333, 0.5, 0.1203], ["C", 0.5, 0.8333, 0.1203], ["C", 0.5, 0.3333, 0.1203], ["C", 0.6667, 0.6667, 0.1203], ["C", 0.8333, 0.0, 0.1203], ["C", 0.6667, 0.1667, 0.1203], ["C", 0.8333, 0.5, 0.1203], ["C", 0.0, 0.8333, 0.1203], ["C", 0.0, 0.3333, 0.1203], ["Si", 0.1667, 0.6667, 0.1603], ["Si", 0.3333, 0.0, 0.1603], ["Si", 0.1667, 0.1667, 0.1603], ["Si", 0.3333, 0.5, 0.1603], ["Si", 0.5, 0.8333, 0.1603], ["Si", 0.5, 0.3333, 0.1603], ["Si", 0.6667, 0.6667, 0.1603], ["Si", 0.8333, 0.0, 0.1603], ["Si", 0.6667, 0.1667, 0.1603], ["Si", 0.8333, 0.5, 0.1603], ["Si", 0.0, 0.8333, 0.1603], ["Si", 0.0, 0.3333, 0.1603], ["C", 1.0, 0.5, 0.1736], ["C", 0.1667, 0.8333, 0.1736], ["C", 0.0, 0.0, 0.1736], ["C", 0.1667, 0.3333, 0.1736], ["C", 0.3333, 0.6667, 0.1736], ["C", 0.3333, 0.1667, 0.1736], ["C", 0.5, 0.5, 0.1736], ["C", 0.6667, 0.8333, 0.1736], ["C", 0.5, 1.0, 0.1736], ["C", 0.6667, 0.3333, 0.1736], ["C", 0.8333, 0.6667, 0.1736], ["C", 0.8333, 0.1667, 0.1736], ["Si", 1.0, 0.5, 0.2138], ["Si", 0.1667, 0.8333, 0.2138], ["Si", 0.0, 0.0, 0.2138], ["Si", 0.1667, 0.3333, 0.2138], ["Si", 0.3333, 0.6667, 0.2138], ["Si", 0.3333, 0.1667, 0.2138], ["Si", 0.5, 0.5, 0.2138], ["Si", 0.6667, 0.8333, 0.2138], ["Si", 0.5, 1.0, 0.2138], ["Si", 0.6667, 0.3333, 0.2138], ["Si", 0.8333, 0.6667, 0.2138], ["Si", 0.8333, 0.1667, 0.2138], ["C", 0.1667, 0.6667, 0.2271], ["C", 0.3333, 0.0, 0.2271], ["C", 0.1667, 0.1667, 0.2271], ["C", 0.3333, 0.5, 0.2271], ["C", 0.5, 0.8333, 0.2271], ["C", 0.5, 0.3333, 0.2271], ["C", 0.6667, 0.6667, 0.2271], ["C", 0.8333, 0.0, 0.2271], ["C", 0.6667, 0.1667, 0.2271], ["C", 0.8333, 0.5, 0.2271], ["C", 0.0, 0.8333, 0.2271], ["C", 0.0, 0.3333, 0.2271], ["H", 0.1667, 0.6667, 0.2498], ["H", 0.3333, 0.0, 0.2498], ["H", 0.1667, 0.1667, 0.2498], ["H", 0.3333, 0.5, 0.2498], ["H", 0.5, 0.8333, 0.2498], ["H", 0.5, 0.3333, 0.2498], ["H", 0.6667, 0.6667, 0.2498], ["H", 0.8333, 0.0, 0.2498], ["H", 0.6667, 0.1667, 0.2498], ["H", 0.8333, 0.5, 0.2498], ["H", 0.0, 0.8333, 0.2498], ["H", 0.0, 0.3333, 0.2498], ["O", 0.4139, 0.3857, 0.8402], ["O", 0.3655, 0.7066, 0.8419], ["O", 0.8324, 0.6122, 0.6711], ["N", 0.4798, 0.9258, 0.9063], ["O", 0.188, 0.2798, 0.6831], ["O", 0.1862, 0.2923, 0.7939], ["O", 0.3365, 0.1644, 0.9649], ["N", 0.8853, 0.921, 0.6783], ["Sm", 0.0278, 0.3459, 0.9369], ["Sm", 0.9093, 0.3935, 0.86], ["O", 0.477, 0.9432, 0.7866], ["Sm", 0.4028, 0.9769, 0.6992], ["Sm", 0.9003, 0.0389, 0.8759], ["N", 0.488, 0.5844, 0.7895], ["O", 0.3506, 0.2356, 0.6135], ["Sm", 0.4143, 0.3158, 0.6982], ["Sm", 0.0464, 0.7389, 0.7598], ["O", 0.2757, 0.1557, 0.7337], ["Lu", 0.3099, 0.4996, 0.824], ["O", 0.5725, 0.1307, 0.7345], ["O", 0.8419, 0.1799, 0.9644], ["Lu", 0.9706, 0.8243, 0.6486], ["O", 0.1929, 0.9432, 0.7906], ["O", 0.1916, 0.9269, 0.9125], ["Sm", 0.661, 0.1722, 0.6484], ["Lu", 0.9706, 0.1495, 0.647], ["N", 0.8796, 0.2751, 0.6721], ["Lu", 0.0322, 0.0348, 0.7155], ["O", 0.1882, 0.8876, 0.6714], ["Lu", 0.3058, 0.4708, 0.6456], ["Sm", 0.0487, 0.431, 0.7762], ["O", 0.9552, 0.1678, 0.7322], ["Lu", 0.2457, 0.7465, 0.6465], ["O", 0.8043, 0.9615, 0.7861], ["O", 0.8048, 0.151, 0.8485], ["Sm", 0.6512, 0.677, 0.9334], ["O", 0.1352, 0.808, 0.9656], ["Sm", 0.3855, 0.7242, 0.7572], ["Sm", 0.6863, 0.0108, 0.9358], ["O", 0.2772, 0.8525, 0.7377], ["Sm", 0.5767, 0.8464, 0.6322], ["O", 0.3405, 0.6706, 0.617], ["O", 0.6897, 0.3344, 0.9659], ["Lu", 0.6118, 0.4699, 0.8118], ["O", 0.2393, 0.49, 0.7432], ["Sm", 0.9377, 0.6113, 0.9349], ["Lu", 0.5576, 0.4262, 0.8784], ["Lu", 0.9305, 0.4788, 0.6547], ["O", 0.5207, 0.5316, 0.6761], ["O", 0.9993, 0.5028, 0.9654], ["Lu", 0.3236, 0.8513, 0.9421], ["N", 0.7774, 0.0786, 0.6193], ["O", 0.4584, 0.8512, 0.6704], ["O", 0.5013, 0.5835, 0.895], ["O", 0.7071, 0.517, 0.9156], ["O", 0.9062, 0.8171, 0.7369], ["O", 0.1558, 0.5525, 0.6707], ["Sm", 0.7329, 0.0624, 0.7523], ["O", 0.5079, 0.5025, 0.9641], ["O", 0.5007, 0.2709, 0.788], ["N", 0.7028, 0.3896, 0.8453], ["O", 0.1557, 0.8402, 0.6164], ["Sm", 0.7246, 0.7073, 0.7012], ["Sm", 0.6241, 0.1686, 0.8207], ["O", 0.5702, 0.4539, 0.7328], ["Lu", 0.377, 0.0354, 0.8867], ["O", 0.6099, 0.8042, 0.7378], ["O", 0.9909, 0.9887, 0.9657], ["O", 0.8198, 0.6702, 0.9649], ["Sm", 0.1469, 0.094, 0.9349], ["Lu", 0.5262, 0.3327, 0.9441], ["Sm", 0.506, 0.7739, 0.879], ["O", 0.79, 0.5907, 0.7817], ["N", 0.5082, 0.5593, 0.6175], ["Lu", 0.642, 0.5021, 0.6409], ["Lu", 0.3795, 0.0589, 0.7621], ["O", 0.5086, 0.0032, 0.9653], ["Sm", 0.9461, 0.1542, 0.811], ["O", 0.8233, 0.6798, 0.616], ["N", 0.4721, 0.1788, 0.6736], ["Sm", 0.3603, 0.3873, 0.7608], ["Sm", 0.0641, 0.3719, 0.7047], ["O", 0.9792, 0.4761, 0.9038], ["O", 0.0141, 0.9993, 0.6177], ["O", 0.0323, 0.5466, 0.6163], ["Sm", 0.7203, 0.381, 0.7526], ["O", 0.7219, 0.8725, 0.9023], ["N", 0.8072, 0.2515, 0.7832], ["Sm", 0.3178, 0.063, 0.6379], ["O", 0.0495, 0.073, 0.8407], ["O", 0.0664, 0.4136, 0.8264], ["Lu", 0.7155, 0.7489, 0.7708], ["O", 0.1849, 0.663, 0.7855], ["O", 0.174, 0.3176, 0.9641], ["Lu", 0.3062, 0.842, 0.817], ["O", 0.663, 0.8407, 0.9647], ["N", 0.0081, 0.167, 0.9103], ["O", 0.9557, 0.5083, 0.7423], ["N", 0.7051, 0.3554, 0.621], ["O", 0.4323, 0.2421, 0.9037], ["N", 0.3905, 0.0456, 0.8408], ["Sm", 0.2602, 0.1415, 0.8222], ["N", 0.4707, 0.9848, 0.6202], ["O", 0.3288, 0.679, 0.9637], ["N", 0.1375, 0.32, 0.6202]]}, "structure_after_r2scan": {"lattice_angstrom": [[9.228, 5.328, 0.0], [-9.228, 5.328, 0.0], [0.0, 0.0, 47.118]], "sites_fractional": [["Si", 0.0036, 0.5039, 0.5823], ["Si", 0.1612, 0.8316, 0.5805], ["Si", 0.0071, 0.9992, 0.5824], ["Si", 0.1546, 0.3254, 0.5847], ["Si", 0.33, 0.6603, 0.5803], ["Si", 0.3436, 0.1919, 0.5804], ["Si", 0.4992, 0.5131, 0.582], ["Si", 0.6735, 0.8368, 0.5717], ["Si", 0.49, 0.9982, 0.5842], ["Si", 0.6767, 0.3362, 0.5841], ["Si", 0.8317, 0.6665, 0.5806], ["Si", 0.8186, 0.1477, 0.5849], ["C", 0.1698, 0.6696, 0.5676], ["C", 0.3296, 0.0065, 0.5696], ["C", 0.1664, 0.1685, 0.5684], ["C", 0.3253, 0.4941, 0.5681], ["C", 0.5005, 0.8332, 0.5693], ["C", 0.5136, 0.3484, 0.5682], ["C", 0.6683, 0.6685, 0.5661], ["C", 0.8421, 0.0017, 0.5671], ["C", 0.661, 0.1617, 0.5698], ["C", 0.8372, 0.5026, 0.5685], ["C", 0.9974, 0.8319, 0.5676], ["C", 0.99, 0.3277, 0.5706], ["Si", 0.1666, 0.6663, 0.528], ["Si", 0.3329, 0.0023, 0.5289], ["Si", 0.1664, 0.1669, 0.5286], ["Si", 0.3305, 0.4972, 0.5285], ["Si", 0.4996, 0.8335, 0.5275], ["Si", 0.5031, 0.3363, 0.5285], ["Si", 0.667, 0.6657, 0.5266], ["Si", 0.8368, 0.0017, 0.5271], ["Si", 0.6657, 0.1666, 0.5294], ["Si", 0.834, 0.4998, 0.5286], ["Si", 0.9997, 0.8333, 0.528], ["Si", 0.9973, 0.3319, 0.5297], ["C", 0.1667, 0.5, 0.5149], ["C", 0.3333, 0.8333, 0.5149], ["C", 0.1667, 1.0, 0.5149], ["C", 0.3333, 0.3333, 0.5149], ["C", 0.5, 0.6667, 0.5149], ["C", 0.5, 0.1667, 0.5149], ["C", 0.6667, 0.5, 0.5149], ["C", 0.8333, 0.8333, 0.5149], ["C", 0.6667, 1.0, 0.5149], ["C", 0.8333, 0.3333, 0.5149], ["C", 0.0, 0.6667, 0.5149], ["C", 0.0, 0.1667, 0.5149], ["Si", 0.1667, 0.5, 0.4747], ["Si", 0.3333, 0.8333, 0.4747], ["Si", 0.1667, 1.0, 0.4747], ["Si", 0.3333, 0.3333, 0.4747], ["Si", 0.5, 0.6667, 0.4747], ["Si", 0.5, 0.1667, 0.4747], ["Si", 0.6667, 0.5, 0.4747], ["Si", 0.8333, 0.8333, 0.4747], ["Si", 0.6667, 1.0, 0.4747], ["Si", 0.8333, 0.3333, 0.4747], ["Si", 0.0, 0.6667, 0.4747], ["Si", 0.0, 0.1667, 0.4747], ["C", 0.1667, 0.6667, 0.4614], ["C", 0.3333, 0.0, 0.4614], ["C", 0.1667, 0.1667, 0.4614], ["C", 0.3333, 0.5, 0.4614], ["C", 0.5, 0.8333, 0.4614], ["C", 0.5, 0.3333, 0.4614], ["C", 0.6667, 0.6667, 0.4614], ["C", 0.8333, 0.0, 0.4614], ["C", 0.6667, 0.1667, 0.4614], ["C", 0.8333, 0.5, 0.4614], ["C", 0.0, 0.8333, 0.4614], ["C", 0.0, 0.3333, 0.4614], ["Si", 0.1667, 0.6667, 0.4213], ["Si", 0.3333, 0.0, 0.4213], ["Si", 0.1667, 0.1667, 0.4213], ["Si", 0.3333, 0.5, 0.4213], ["Si", 0.5, 0.8333, 0.4213], ["Si", 0.5, 0.3333, 0.4213], ["Si", 0.6667, 0.6667, 0.4213], ["Si", 0.8333, 0.0, 0.4213], ["Si", 0.6667, 0.1667, 0.4213], ["Si", 0.8333, 0.5, 0.4213], ["Si", 0.0, 0.8333, 0.4213], ["Si", 0.0, 0.3333, 0.4213], ["C", 1.0, 0.5, 0.4081], ["C", 0.1667, 0.8333, 0.4081], ["C", 0.0, 0.0, 0.4081], ["C", 0.1667, 0.3333, 0.4081], ["C", 0.3333, 0.6667, 0.4081], ["C", 0.3333, 0.1667, 0.4081], ["C", 0.5, 0.5, 0.4081], ["C", 0.6667, 0.8333, 0.4081], ["C", 0.5, 1.0, 0.4081], ["C", 0.6667, 0.3333, 0.4081], ["C", 0.8333, 0.6667, 0.4081], ["C", 0.8333, 0.1667, 0.4081], ["Si", 1.0, 0.5, 0.3679], ["Si", 0.1667, 0.8333, 0.3679], ["Si", 0.0, 0.0, 0.3679], ["Si", 0.1667, 0.3333, 0.3679], ["Si", 0.3333, 0.6667, 0.3679], ["Si", 0.3333, 0.1667, 0.3679], ["Si", 0.5, 0.5, 0.3679], ["Si", 0.6667, 0.8333, 0.3679], ["Si", 0.5, 1.0, 0.3679], ["Si", 0.6667, 0.3333, 0.3679], ["Si", 0.8333, 0.6667, 0.3679], ["Si", 0.8333, 0.1667, 0.3679], ["C", 0.1667, 0.6667, 0.3545], ["C", 0.3333, 0.0, 0.3545], ["C", 0.1667, 0.1667, 0.3545], ["C", 0.3333, 0.5, 0.3545], ["C", 0.5, 0.8333, 0.3545], ["C", 0.5, 0.3333, 0.3545], ["C", 0.6667, 0.6667, 0.3545], ["C", 0.8333, 0.0, 0.3545], ["C", 0.6667, 0.1667, 0.3545], ["C", 0.8333, 0.5, 0.3545], ["C", 0.0, 0.8333, 0.3545], ["C", 0.0, 0.3333, 0.3545], ["H", 0.1667, 0.6667, 0.3318], ["H", 0.3333, 0.0, 0.3318], ["H", 0.1667, 0.1667, 0.3318], ["H", 0.3333, 0.5, 0.3318], ["H", 0.5, 0.8333, 0.3318], ["H", 0.5, 0.3333, 0.3318], ["H", 0.6667, 0.6667, 0.3318], ["H", 0.8333, 0.0, 0.3318], ["H", 0.6667, 0.1667, 0.3318], ["H", 0.8333, 0.5, 0.3318], ["H", 0.0, 0.8333, 0.3318], ["H", 0.0, 0.3333, 0.3318], ["Si", 1.0, 0.5055, 0.0002], ["Si", 0.1617, 0.8302, 0.9999], ["Si", 0.9955, 0.9947, 0.0001], ["Si", 0.1705, 0.3275, 0.9993], ["Si", 0.3328, 0.66, 0.0001], ["Si", 0.3337, 0.1622, 0.0011], ["Si", 0.4992, 0.4951, 0.0004], ["Si", 0.6653, 0.8345, 1.0], ["Si", 0.5036, 0.0002, 0.0014], ["Si", 0.6741, 0.3304, 0.0013], ["Si", 0.8285, 0.6654, 0.9994], ["Si", 0.8373, 0.169, 0.0004], ["C", 0.1685, 0.667, 0.0133], ["C", 0.3327, 0.996, 0.0133], ["C", 0.1658, 0.1615, 0.0135], ["C", 0.3334, 0.4952, 0.0132], ["C", 0.4982, 0.8303, 0.0135], ["C", 0.5026, 0.3302, 0.0133], ["C", 0.6638, 0.666, 0.0129], ["C", 0.8325, 0.9998, 0.0134], ["C", 0.6696, 0.1642, 0.0145], ["C", 0.8336, 0.5017, 0.0138], ["C", 0.9967, 0.8296, 0.0133], ["C", 0.0048, 0.3368, 0.0122], ["Si", 0.167, 0.6669, 0.0533], ["Si", 0.3328, 0.9988, 0.0535], ["Si", 0.1662, 0.1657, 0.0534], ["Si", 0.3331, 0.4991, 0.0534], ["Si", 0.4996, 0.8325, 0.0535], ["Si", 0.5005, 0.3328, 0.0535], ["Si", 0.6661, 0.6667, 0.0532], ["Si", 0.8329, 0.9998, 0.0534], ["Si", 0.6672, 0.1659, 0.054], ["Si", 0.8335, 0.5007, 0.0535], ["Si", 0.9992, 0.8324, 0.0533], ["Si", 0.0012, 0.3343, 0.053], ["C", 0.1667, 0.5, 0.0667], ["C", 0.3333, 0.8333, 0.0667], ["C", 0.1667, 1.0, 0.0667], ["C", 0.3333, 0.3333, 0.0667], ["C", 0.5, 0.6667, 0.0667], ["C", 0.5, 0.1667, 0.0667], ["C", 0.6667, 0.5, 0.0667], ["C", 0.8333, 0.8333, 0.0667], ["C", 0.6667, 1.0, 0.0667], ["C", 0.8333, 0.3333, 0.0667], ["C", 0.0, 0.6667, 0.0667], ["C", 0.0, 0.1667, 0.0667], ["Si", 0.1667, 0.5, 0.1069], ["Si", 0.3333, 0.8333, 0.1069], ["Si", 0.1667, 1.0, 0.1069], ["Si", 0.3333, 0.3333, 0.1069], ["Si", 0.5, 0.6667, 0.1069], ["Si", 0.5, 0.1667, 0.1069], ["Si", 0.6667, 0.5, 0.1069], ["Si", 0.8333, 0.8333, 0.1069], ["Si", 0.6667, 1.0, 0.1069], ["Si", 0.8333, 0.3333, 0.1069], ["Si", 0.0, 0.6667, 0.1069], ["Si", 0.0, 0.1667, 0.1069], ["C", 0.1667, 0.6667, 0.1203], ["C", 0.3333, 0.0, 0.1203], ["C", 0.1667, 0.1667, 0.1203], ["C", 0.3333, 0.5, 0.1203], ["C", 0.5, 0.8333, 0.1203], ["C", 0.5, 0.3333, 0.1203], ["C", 0.6667, 0.6667, 0.1203], ["C", 0.8333, 0.0, 0.1203], ["C", 0.6667, 0.1667, 0.1203], ["C", 0.8333, 0.5, 0.1203], ["C", 0.0, 0.8333, 0.1203], ["C", 0.0, 0.3333, 0.1203], ["Si", 0.1667, 0.6667, 0.1603], ["Si", 0.3333, 0.0, 0.1603], ["Si", 0.1667, 0.1667, 0.1603], ["Si", 0.3333, 0.5, 0.1603], ["Si", 0.5, 0.8333, 0.1603], ["Si", 0.5, 0.3333, 0.1603], ["Si", 0.6667, 0.6667, 0.1603], ["Si", 0.8333, 0.0, 0.1603], ["Si", 0.6667, 0.1667, 0.1603], ["Si", 0.8333, 0.5, 0.1603], ["Si", 0.0, 0.8333, 0.1603], ["Si", 0.0, 0.3333, 0.1603], ["C", 1.0, 0.5, 0.1736], ["C", 0.1667, 0.8333, 0.1736], ["C", 0.0, 0.0, 0.1736], ["C", 0.1667, 0.3333, 0.1736], ["C", 0.3333, 0.6667, 0.1736], ["C", 0.3333, 0.1667, 0.1736], ["C", 0.5, 0.5, 0.1736], ["C", 0.6667, 0.8333, 0.1736], ["C", 0.5, 1.0, 0.1736], ["C", 0.6667, 0.3333, 0.1736], ["C", 0.8333, 0.6667, 0.1736], ["C", 0.8333, 0.1667, 0.1736], ["Si", 1.0, 0.5, 0.2138], ["Si", 0.1667, 0.8333, 0.2138], ["Si", 0.0, 0.0, 0.2138], ["Si", 0.1667, 0.3333, 0.2138], ["Si", 0.3333, 0.6667, 0.2138], ["Si", 0.3333, 0.1667, 0.2138], ["Si", 0.5, 0.5, 0.2138], ["Si", 0.6667, 0.8333, 0.2138], ["Si", 0.5, 1.0, 0.2138], ["Si", 0.6667, 0.3333, 0.2138], ["Si", 0.8333, 0.6667, 0.2138], ["Si", 0.8333, 0.1667, 0.2138], ["C", 0.1667, 0.6667, 0.2271], ["C", 0.3333, 0.0, 0.2271], ["C", 0.1667, 0.1667, 0.2271], ["C", 0.3333, 0.5, 0.2271], ["C", 0.5, 0.8333, 0.2271], ["C", 0.5, 0.3333, 0.2271], ["C", 0.6667, 0.6667, 0.2271], ["C", 0.8333, 0.0, 0.2271], ["C", 0.6667, 0.1667, 0.2271], ["C", 0.8333, 0.5, 0.2271], ["C", 0.0, 0.8333, 0.2271], ["C", 0.0, 0.3333, 0.2271], ["H", 0.1667, 0.6667, 0.2498], ["H", 0.3333, 0.0, 0.2498], ["H", 0.1667, 0.1667, 0.2498], ["H", 0.3333, 0.5, 0.2498], ["H", 0.5, 0.8333, 0.2498], ["H", 0.5, 0.3333, 0.2498], ["H", 0.6667, 0.6667, 0.2498], ["H", 0.8333, 0.0, 0.2498], ["H", 0.6667, 0.1667, 0.2498], ["H", 0.8333, 0.5, 0.2498], ["H", 0.0, 0.8333, 0.2498], ["H", 0.0, 0.3333, 0.2498], ["O", 0.4011, 0.3438, 0.8421], ["O", 0.3473, 0.6647, 0.8407], ["O", 0.8112, 0.5854, 0.6697], ["N", 0.4504, 0.8963, 0.9068], ["O", 0.1414, 0.2137, 0.686], ["O", 0.1682, 0.2526, 0.7958], ["O", 0.3388, 0.1594, 0.9661], ["N", 0.8591, 0.8961, 0.6769], ["Sm", 0.0331, 0.3653, 0.9395], ["Sm", 0.9076, 0.3368, 0.8679], ["O", 0.4541, 0.8989, 0.7876], ["Sm", 0.3737, 0.9397, 0.6985], ["Sm", 0.915, 0.9956, 0.8807], ["N", 0.4748, 0.5351, 0.7919], ["O", 0.369, 0.2435, 0.6139], ["Sm", 0.3853, 0.2834, 0.6978], ["Sm", 0.0228, 0.6982, 0.7595], ["O", 0.2536, 0.1046, 0.7342], ["Lu", 0.2958, 0.4552, 0.8262], ["O", 0.55, 0.0874, 0.7351], ["O", 0.8481, 0.1813, 0.9657], ["Lu", 0.952, 0.802, 0.6483], ["O", 0.1773, 0.9015, 0.7916], ["O", 0.1173, 0.9094, 0.9075], ["Sm", 0.6441, 0.1524, 0.6481], ["Lu", 0.9644, 0.1359, 0.6468], ["N", 0.8678, 0.2581, 0.6719], ["Lu", 0.0161, 0.012, 0.7136], ["O", 0.1611, 0.8571, 0.6711], ["Lu", 0.3053, 0.472, 0.6432], ["Sm", 0.0272, 0.3783, 0.7788], ["O", 0.9408, 0.1362, 0.7353], ["Lu", 0.2289, 0.7261, 0.6441], ["O", 0.7726, 0.8984, 0.7872], ["O", 0.7744, 0.0697, 0.8501], ["Sm", 0.6242, 0.6586, 0.9337], ["O", 0.155, 0.8277, 0.9646], ["Sm", 0.3636, 0.6842, 0.7572], ["Sm", 0.6975, 0.0204, 0.9344], ["O", 0.2541, 0.8079, 0.7385], ["Sm", 0.5764, 0.8259, 0.6327], ["O", 0.3334, 0.6589, 0.6156], ["O", 0.6888, 0.3215, 0.9672], ["Lu", 0.5982, 0.4226, 0.8128], ["O", 0.2235, 0.4496, 0.7445], ["Sm", 0.9562, 0.6507, 0.9315], ["Lu", 0.5464, 0.3963, 0.8792], ["Lu", 0.9162, 0.4595, 0.6533], ["O", 0.4874, 0.4962, 0.6737], ["O", 0.998, 0.5236, 0.9655], ["Lu", 0.3372, 0.8287, 0.9464], ["N", 0.7735, 0.0659, 0.6184], ["O", 0.4402, 0.8178, 0.6696], ["O", 0.4973, 0.5731, 0.8904], ["O", 0.6921, 0.499, 0.9158], ["O", 0.882, 0.7799, 0.7364], ["O", 0.1468, 0.5335, 0.6697], ["Sm", 0.7107, 0.0137, 0.7523], ["O", 0.4973, 0.4807, 0.9654], ["O", 0.477, 0.2249, 0.7889], ["N", 0.683, 0.3417, 0.8484], ["O", 0.1397, 0.8215, 0.6153], ["Sm", 0.6991, 0.6801, 0.7005], ["Sm", 0.6134, 0.1222, 0.8239], ["O", 0.5567, 0.4262, 0.7327], ["Lu", 0.3337, 0.9954, 0.8886], ["O", 0.5873, 0.7566, 0.7376], ["O", 0.9875, 0.9875, 0.9658], ["O", 0.8148, 0.6656, 0.9646], ["Sm", 0.1555, 0.1049, 0.9369], ["Lu", 0.5318, 0.3217, 0.9446], ["Sm", 0.5128, 0.7792, 0.8745], ["O", 0.7735, 0.5445, 0.7823], ["N", 0.5104, 0.5646, 0.6166], ["Lu", 0.6242, 0.4801, 0.6391], ["Lu", 0.3596, 0.015, 0.7625], ["O", 0.5108, 0.0008, 0.9662], ["Sm", 0.9229, 0.0912, 0.8121], ["O", 0.8127, 0.6654, 0.6152], ["N", 0.4484, 0.1501, 0.6735], ["Sm", 0.3426, 0.3417, 0.7615], ["Sm", 0.0427, 0.3515, 0.7059], ["O", 0.9973, 0.4973, 0.9042], ["O", 0.0161, 0.9907, 0.6178], ["O", 0.0311, 0.537, 0.6163], ["Sm", 0.6994, 0.335, 0.7509], ["O", 0.7146, 0.8586, 0.9046], ["N", 0.781, 0.2026, 0.7849], ["Sm", 0.2919, 0.0458, 0.6361], ["O", 0.0396, 0.0225, 0.8413], ["O", 0.0499, 0.3613, 0.831], ["Lu", 0.6902, 0.6924, 0.7699], ["O", 0.1583, 0.6167, 0.7874], ["O", 0.1774, 0.3124, 0.9645], ["Lu", 0.283, 0.7956, 0.8175], ["O", 0.6613, 0.8413, 0.9649], ["N", 0.9575, 0.1831, 0.9059], ["O", 0.9406, 0.4608, 0.7413], ["N", 0.7044, 0.3454, 0.6206], ["O", 0.4133, 0.2115, 0.9055], ["N", 0.3689, 0.9904, 0.8443], ["Sm", 0.2533, 0.1009, 0.823], ["N", 0.4563, 0.9668, 0.6198], ["O", 0.3324, 0.6528, 0.9651], ["N", 0.1354, 0.3081, 0.6205]]}, "definitions": "The barrier for holes is the channel's valence edge less the insulator's, and that for electrons is the insulator's conduction edge less the channel's. By our own rule, the glass's valence edge passes over one filled level for every 20 anions, which in oxides usually puts it 0.2 to 0.7 eV under the highest, and with nitrogen can put it further. Its conduction edge passes over up to as many empty levels that are spread over fewer than ten atoms.", "run_times": ["r²SCAN and HSE06 on the channel's crystal in our DFT code (8 atoms): 8 s on 16 vCPUs (Intel Xeon).", "melt, quench and vibrations of the glass with PET-MAD, 6 runs (99 atoms): 1,732 to 2,058 s each on 4 vCPUs (AMD EPYC).", "r²SCAN relaxation of the glass in our DFT code, 6 runs (99 atoms): 402 to 1,537 s each on 16 vCPUs (Intel Xeon).", "levels of the glass in our DFT code, once with HSE06 and twice with dielectric-dependent PBE0, 6 runs (99 atoms): 718 to 1,061 s each on 16 vCPUs (Intel Xeon).", "melt and quench of the insulator on the channel with PET-MAD, 10 runs (273 atoms): 756 to 3,607 s each on 16 vCPUs (AMD EPYC, Intel Xeon).", "r²SCAN relaxation of the stack in our DFT code, 10 runs (369 atoms): 290 to 799 s each on 16 vCPUs (Intel Xeon)."]}